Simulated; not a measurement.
{"formula": "TlCrSeO6", "space_group": "P312", "property": "relaxed structure and formation energy", "method": {"name": "r²SCAN", "program": "our DFT code", "known_error": "On oxides and halides in our tests, it missed measured formation enthalpies by 0.07 eV per atom and volumes by 1% on average. Its competing phases and elements may have used any of our builds. Put on one zero, their energies agreed within 0.13 meV per atom in nine of ten, but about one magnetic run in fifty ended in another state."}, "notes": ["A learned potential took the relaxation's first steps, and DFT finished it. No distortion of lower symmetry was looked for, except any that an order of spins or orbitals brings, so the crystal may be unstable against one.", "The values with spin–orbit coupling rest on a further run, with no atom moved and the spins started along c. All the others leave it out. In our tests on six compounds, our DFT code and VASP differed by 0.01 eV per atom on average in the coupling's effect on the formation energy.", "The hull is built from a list of measured and predicted phases of these elements, in the same method. Most of those were relaxed by a learned potential and then loosely by DFT, which in a few left the potential's cell as it was.", "In our tests the cohesive energies of 22 transition metals missed by 0.4 eV per atom on average, and a compound carries its elements' errors in proportion.", "Without spin–orbit coupling, which lowers free atoms of Tl, Pb, Bi and Po, the cohesive energy is too high.", "Our list of phases has no other structure of this formula, so none was compared.", "Without a U, r²SCAN can turn an insulating oxide or halide with moments into a metal.", "r²SCAN can give a metal moments that are too large, or that the real one lacks, and can choose the wrong order."], "caution": "Some of these results are doubtful; see the notes after them.", "structure": {"cell": {"a": 4.987, "c": 4.723}, "sites": [["Tl", "1a", 0, 0, 0], ["Cr", "1d", "1/3", "2/3", 0.5], ["Se", "1f", "2/3", "1/3", 0.5], ["O", "6l", 0.3809, 0.019, 0.7163]], "relaxed_in": "r²SCAN", "before_relaxation": {"source": "a calculated one from the Alexandria database", "space_group": "P312", "cell": {"a": 5.08, "c": 4.778}, "sites": [["Tl", "1a", 0, 0, 0], ["Cr", "1d", "1/3", "2/3", 0.5], ["Se", "1f", "2/3", "1/3", 0.5], ["O", "6l", 0.3818, 0.0215, 0.7173]]}}, "values": {"formation_energy_eV_per_atom": -1.179, "energy_above_hull_meV_per_atom": 83, "cohesive_energy_eV_per_atom": 3.97, "band_gap_eV": 0.0, "states_at_fermi_level_per_eV_per_atom": 0.03, "unenhanced_sommerfeld_coefficient_mJ_per_K2_per_mol_of_atoms": 0.08, "density_g_per_cm3": 7.04, "volume_Å3_per_atom": 11.3, "magnetic_order": "antiferromagnetic", "kind_of_order_is_decided_in_this_method": true, "net_moment_μB_per_formula_unit": 0.0, "formation_energy_with_spin_orbit_eV_per_atom": -1.164, "band_gap_with_spin_orbit_eV": 0.0, "states_at_fermi_level_with_spin_orbit_per_eV_per_atom": 0.03, "dimensions_of_bonding": 3, "is_polar": false, "nearest_neighbours_Å": {"Se–O": 1.82, "Cr–O": 1.94, "Tl–O": 2.29}, "neighbours": {"Tl": "6 O at 2.29 Å [TlO₆ octahedron]", "Cr": "6 O at 1.94 Å [CrO₆ octahedron, angles 77 to 95°]", "Se": "6 O at 1.82 Å [SeO₆ octahedron, angles 83 to 94°]", "O": "1 Se at 1.82 Å, 1 Cr at 1.94 Å (Se–O–Cr 100°) and 1 Tl at 2.29 Å"}, "shortest_distances_of_other_pairs_Å": {"Tl–Cr": 3.72}, "lowest_mixture_of_other_formulas": [{"formula": "Tl2(SeO3)2(SeO4)", "space_group": "P2_1/c", "share_of_atoms": 0.556, "formation_energy_eV_per_atom": -0.768, "structure_is_by_analogy": true}, {"formula": "TlCr3O8", "space_group": "C2/m", "share_of_atoms": 0.444, "formation_energy_eV_per_atom": -1.878, "structure_is_from": "the Materials Project"}], "energy_above_that_mixture_meV_per_atom": 83}, "notes_on_the_results": {"notes": ["The states at the Fermi level are averaged over about 0.1 eV. Its bands overlap so little that this average may be what gives it most of them, so they and the Sommerfeld coefficient are only rough.", "Through its 6 O, Tl shares corners with 6 Cr and 6 Se. Through its 6 O, Cr shares edges with 3 Se, and corners with 6 Tl. Through its 6 O, Se shares edges with 3 Cr, and corners with 6 Tl.", "The formation energy is relative to hcp Tl, antiferromagnetic bcc Cr, trigonal Se and O₂ molecules.", "A non-collinear magnetic order, of which none was calculated, is likely to be lower.", "Any gap is under 0.05 eV, as the valence and conduction bands touch or nearly do.", "With spin–orbit coupling it has no gap, as the valence and conduction bands touch. Without it there is none, as they touch."]}, "run_times": {"relaxation_and_ground_state": ["The learned potential PET-OMat, first guess at the structure, which DFT may not use (9 atoms): 8 s on 4 vCPUs (Intel Xeon).", "Our DFT code, r²SCAN single point, 6 runs (9 atoms): from 11 s (96 k-points, spin-polarised) to 23 s (384 k-points, spin-polarised, light settings) on 4 vCPUs (Intel Xeon), summing to 1.7 min.", "Our DFT code, r²SCAN single point, 7 runs (spin-polarised): from 10 s (18 atoms, 196 k-points, light settings) to 56 s (18 atoms, 490 k-points) on 16 vCPUs (Intel Xeon), summing to 2.9 min.", "Our DFT code, r²SCAN relaxation, 2 runs (spin-polarised): 13 s (9 atoms, 8×8×8 k-mesh, 6 steps) and 41 s (18 atoms, 196 k-points, 5 steps) on 16 vCPUs (Intel Xeon).", "Our DFT code, r²SCAN single point with band energies, 2 runs (18 atoms, 490 k-points, spin-polarised): 80 s (bands at 20 k-points) and 1.9 min (bands at 319 k-points) on 16 vCPUs (Intel Xeon).", "Our DFT code, r²SCAN single point with density of states (18 atoms, 108 k-points, 864-point k-mesh for the density of states, spin-polarised): 2.0 min on 16 vCPUs (Intel Xeon).", "Our DFT code, r²SCAN+SOC single point with density of states (18 atoms, 108 k-points, 864-point k-mesh for the density of states): 10 min on 16 vCPUs (AMD EPYC).", "Our DFT code, r²SCAN+SOC single point with band energies (18 atoms, 108 k-points, bands at 11 k-points): 54 s on 16 vCPUs (Intel Xeon).", "Together these used 5.4 vCPU-hours."]}}